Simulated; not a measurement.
{"formula": "Be2GeSiP4", "space_group": "I-4", "property": "Seebeck coefficient against doping and temperature", "of": {"carriers": "holes"}, "method": {"name": "Boltzmann equation at a constant relaxation time, on HSE06's bands with spin–orbit coupling, as our own script fitted them to its levels and r²SCAN's", "program": "The DFT code and BoltzTraP2 26.3.1"}, "notes": ["BoltzTraP2 interpolated the bands from 383 k-points that symmetry leaves distinct, and misses further points near the edges by about 1 meV.", "Each mass is that of one parabolic band with as many holes and the same conductivity or Seebeck coefficient.", "The values without an axis are for grains of all orientations side by side.", "While one sign of carrier conducts, the coefficient depends on how the relaxation time changes with energy, and not on its length. The second set of values has scattering in proportion to the density of states, which in doped crystals missed measurements by more, nearly always falling short, and sometimes had the wrong sign.", "Doping only moves the Fermi level in the static crystal's bands, which is crude at 10²¹ per cm³. Phonon drag and polarons are left out, and whether the crystal can be so doped or so heated isn't calculated."], "caution": "Some of these results are doubtful; see the notes after them.", "values": {"net_doping_per_cm3": [1e+18, 1e+19, 1e+20, 1e+21], "seebeck_coefficient_microvolt_per_K": {"300 K": [507, 315, 151, 43], "600 K": [621, 424, 236, 82], "900 K": [679, 481, 287, 116]}, "seebeck_coefficient_with_scattering_by_density_of_states_microvolt_per_K": {"300 K": [391, 211, 91, 27], "600 K": [534, 339, 169, 53], "900 K": [607, 410, 224, 77]}, "seebeck_coefficient_by_axis_microvolt_per_K": {"a": {"300 K": [506, 314, 149, 43], "600 K": [620, 423, 234, 82], "900 K": [678, 480, 286, 116]}, "c": {"300 K": [509, 317, 154, 43], "600 K": [624, 427, 238, 82], "900 K": [681, 483, 289, 116]}}, "conductivity_over_relaxation_time_1e18_per_ohm_m_s": {"300 K": [0.062, 0.62, 6.2, 61], "600 K": [0.062, 0.62, 6.1, 60], "900 K": [0.061, 0.61, 6.1, 59]}, "conductivity_over_relaxation_time_by_axis_1e18_per_ohm_m_s": {"a": {"300 K": [0.064, 0.64, 6.3, 61], "600 K": [0.063, 0.63, 6.2, 60], "900 K": [0.062, 0.62, 6.1, 59]}, "c": {"300 K": [0.058, 0.58, 5.9, 60], "600 K": [0.059, 0.59, 6.0, 59], "900 K": [0.059, 0.59, 5.9, 58]}}, "undoped_seebeck_coefficient_microvolt_per_K": {"900 K": 119}, "undoped_seebeck_coefficient_with_scattering_by_density_of_states_microvolt_per_K": {"900 K": -549}, "undoped_seebeck_coefficient_by_axis_microvolt_per_K": {"a": {"900 K": 74}, "c": {"900 K": 223}}, "undoped_conductivity_over_relaxation_time_1e18_per_ohm_m_s": {"900 K": 0.0004}, "undoped_conductivity_over_relaxation_time_by_axis_1e18_per_ohm_m_s": {"a": {"900 K": 0.00042}, "c": {"900 K": 0.00036}}, "undoped_carriers_of_each_sign_per_cm3": {"900 K": 3500000000000000.0}, "fermi_level_below_the_valence_band_top_eV": {"300 K": [-0.07, -0.01, 0.08, 0.28], "600 K": [-0.22, -0.09, 0.04, 0.28], "900 K": [-0.39, -0.21, -0.02, 0.26]}, "conductivity_mass_in_electron_masses": {"300 K": [0.45, 0.46, 0.46, 0.46], "600 K": [0.46, 0.46, 0.46, 0.47], "900 K": [0.46, 0.46, 0.46, 0.48]}, "seebeck_mass_in_electron_masses": {"300 K": [1.1, 1.1, 1.3, 1.4], "600 K": [1.3, 1.4, 1.4, 1.4], "900 K": [1.4, 1.4, 1.4, 1.4]}, "highest_power_factor_over_relaxation_time_1e10_W_per_m_K2_s": {"300 K": 15, "600 K": 46, "900 K": 81}, "doping_at_that_power_factor_per_cm3": {"300 K": 3e+20, "600 K": 4e+20, "900 K": 7e+20}, "seebeck_coefficient_at_that_power_factor_microvolt_per_K": {"300 K": 98, "600 K": 129, "900 K": 138}, "with_a_coefficient_of_at_least_100_microvolt_per_K": {"highest_power_factor_over_relaxation_time_1e10_W_per_m_K2_s": {"300 K": 15}, "doping_at_that_power_factor_per_cm3": {"300 K": 2e+20}, "seebeck_coefficient_at_that_power_factor_microvolt_per_K": {"300 K": 102}}, "gap_of_these_bands_eV": 1.55}, "structure": {"cell": {"a": 5.152, "c": 10.293}, "sites": [["Be", "2a", 0, 0, 0], ["Be", "2c", 0, 0.5, 0.25], ["Ge", "2b", 0, 0, 0.5], ["Si", "2d", 0, 0.5, 0.75], ["P", "8g", 0.2306, 0.2437, 0.1274]], "relaxed_in": "r²SCAN", "starting_structure": "a calculated one from the Open Quantum Materials Database"}, "ground_state": {"method": "r²SCAN", "program": "dft", "energy_above_hull_meV_per_atom": 0, "magnetic_order": "none"}, "notes_on_the_results": {"notes": ["The bands are r²SCAN's, corrected by a fit to HSE06's own levels at 62 k-points. Near the edges the fit misses a point that is left out of it by about 1 meV, on average.", "The bands have a gap of 1.55 eV, against a gap of 1.06 eV in r²SCAN with spin–orbit coupling.", "Within 0.3 eV of their top, the valence bands have maxima at Γ (one valley), at Γ (one valley, 0.03 eV lower) and at Γ (one valley, 0.10 eV lower).", "The undoped values hang on the gap, and the coefficient above all on the assumption that electrons and holes have the same relaxation time. At 900 K the two sets disagree even in its sign, so the bands alone don't settle it. At 900 K they hold only for a perfect crystal, since a real one's defects can outnumber so few carriers. At 900 K the coefficient can be tens of μV/K off, since the sums count no state over 18 kT from the Fermi level. At 300 and 600 K the gap is too wide for the sums to give them.", "The highest power factor is sought among the dopings of 10¹⁷ to 10²¹ per cm³ that give the coefficient the carriers' own sign, and leave the Fermi level within 0.5 eV of the gap. At 300 K its coefficient is under 100 μV/K in size, so the carriers' own conduction of heat would leave a poor thermoelectric.", "The remaining notes are on the crystal's structure and ground state.", "At its size, the gap in r²SCAN is typically 20 to 40% too narrow, by our tests, and can be under half the real one."], "on_the_method": {"known_error": "In our only tests with gaps over 1 eV in r²SCAN, on three oxides and TiCoSb, whose gaps reach 2.2 eV, it fell short of all 14 measured coefficients, typically by a third."}}, "run_times": {"this_property": ["r²SCAN+SOC single point with band energies, 4 runs (8 atoms, 75 k-points): from 12 s (bands at 39 k-points) to 26 s (bands at 186 k-points) on 16 vCPUs (AMD EPYC), summing to 71 s.", "r²SCAN+SOC single point with band energies (8 atoms, 75 k-points, bands at 14 k-points): 17 s on 4 vCPUs (AMD EPYC).", "Gaussian-process model of a hybrid's correction to the bands, 3 runs: 2 s each on 4 vCPUs (AMD EPYC), summing to 6 s.", "HSE06+SOC single point with band energies, 2 runs (8 atoms, 4×4×4 k-mesh, light settings): 76 s (bands at 20 k-points) and 87 s (bands at 28 k-points) on 16 vCPUs (AMD EPYC).", "BoltzTraP2, band interpolation and Boltzmann transport (8 atoms, 14 bands, 383 irreducible k-points): 20 s on 4 vCPUs (AMD EPYC).", "BoltzTraP2, band interpolation and search for valleys (8 atoms, 14 bands, 383 irreducible k-points): 22 s on 4 vCPUs (AMD EPYC).", "Together these used 67 vCPU-minutes."]}}